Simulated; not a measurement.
{"formula": "ScCu3", "space_group": "Pm-3n", "property": "relaxed structure and formation energy", "method": {"name": "r²SCAN", "program": "dft", "known_error": "On alloys and other crystals with few anions or none in our tests, it missed measured formation enthalpies by 0.05 eV per atom and volumes by 1.5% on average. Its competing phases and elements may have used any of our builds. Put on one zero, their energies agreed within 0.13 meV per atom in nine of ten, but about one magnetic run in fifty ended in another state."}, "notes": ["A learned potential took the relaxation's first steps, and DFT finished it. No distortion of lower symmetry was looked for, except any that an order of spins or orbitals brings, so the crystal may be unstable against one.", "The hull is built from a list of measured and predicted phases of these elements, in the same method. Most of those were relaxed by a learned potential and then loosely by DFT, which in a few left the potential's cell as it was.", "In our tests the cohesive energies of 22 transition metals missed by 0.4 eV per atom on average, and a compound carries its elements' errors in proportion.", "The states at the Fermi level are averaged over about 0.1 eV.", "The formation energy is relative to hcp Sc (ferromagnetic in r²SCAN, unlike the real metal; the moments lower that metal by about 40 meV per Sc atom) and fcc Cu."], "caution": "Some of these results are doubtful; see the notes after them.", "structure": {"cell": {"a": 4.801}, "sites": [["Sc", "2a", 0, 0, 0], ["Cu", "6c", 0.25, 0, 0.5]], "relaxed_in": "r²SCAN", "before_relaxation": {"source": "a calculated one from the Alexandria database", "space_group": "Pm-3n", "cell": {"a": 4.857}, "sites": [["Sc", "2a", 0, 0, 0], ["Cu", "6c", 0.25, 0, 0.5]]}}, "values": {"formation_energy_eV_per_atom": -0.193, "energy_above_hull_meV_per_atom": 32, "cohesive_energy_eV_per_atom": 4.12, "band_gap_eV": 0.0, "states_at_fermi_level_per_eV_per_atom": 0.05, "unenhanced_sommerfeld_coefficient_mJ_per_K2_per_mol_of_atoms": 0.11, "density_g_per_cm3": 7.07, "volume_Å3_per_atom": 13.83, "magnetic_order": "none", "dimensions_of_bonding": 3, "is_polar": false, "nearest_neighbours_Å": {"Cu–Cu": 2.4, "Sc–Cu": 2.68}, "neighbours": {"Sc": "12 Cu at 2.68 Å [icosahedron]", "Cu": "10 Cu (2 at 2.40 and 8 at 2.94 Å) and 4 Sc at 2.68 Å"}, "lowest_mixture_of_other_formulas": [{"formula": "Sc2Cu7", "space_group": "C2/m", "share_of_atoms": 0.75, "formation_energy_eV_per_atom": -0.219, "structure_is_from": "our own calculations"}, {"formula": "ScCu2", "space_group": "I4/mmm", "share_of_atoms": 0.25, "formation_energy_eV_per_atom": -0.245, "structure_is_from": "the Materials Project"}], "energy_above_that_mixture_meV_per_atom": 32}, "notes_on_the_results": {"notes": ["In a separate calculation of its elastic constants at 0 K, a strain lowered the structure's energy, so it came out mechanically unstable. These values are for it undistorted.", "Another structure of this formula, one from OQMD in space group Pmmn, lies 2 meV per atom above the crystal, which counts as a tie, and has nearly the same volume.", "No lower state came from starting with parallel spins.", "Its electrons could fill whole bands, but these overlap the next by at least 1.53 eV."]}, "run_times": {"relaxation_and_ground_state": ["The learned potential PET-MAD, first guess at the structure, which DFT may not use (8 atoms): 13 s on 4 vCPUs (Intel Xeon).", "r²SCAN single point, 5 runs (8 atoms): from 4 s (500 k-points, light settings) to 15 s (500 k-points, spin-polarised, light settings) on 4 vCPUs, summing to 37 s.", "r²SCAN relaxation (8 atoms, 500 k-points, 5 steps): 13 s on 4 vCPUs (Intel Xeon).", "r²SCAN single point with band energies (8 atoms, 500 k-points, bands at 85 k-points): 7 s on 4 vCPUs (Intel Xeon).", "Together these used 4.7 vCPU-minutes."]}}